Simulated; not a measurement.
{"formula": "Bi(TeO3)I", "space_group": "P2_1/c", "property": "spin–orbit splittings at the band edges", "method": {"name": "r²SCAN with spin–orbit coupling", "program": "dft", "known_error": "In our tests on 11 semiconductors with no atom heavier than tellurium, r²SCAN's split-off energies were typically 5% under the measured ones (in Carrier and Wei, arXiv:cond-mat/0403409), while its gaps are usually too narrow, and its spin splittings have had only one test against measurement (Sakano et al., arXiv:1205.3005)."}, "notes": ["The bands, and so the gap, were made self-consistent with spin–orbit coupling, with no atom moved.", "The crystal has an inversion, which with time reversal keeps every level twofold, so no band's spins are split.", "Coordinates of k are in the reciprocal axes of the conventional cell.", "The remaining notes are on the crystal's structure and ground state.", "Without spin–orbit coupling, a wide gap in r²SCAN+rVV10 of an oxide of Bi is typically within about 10% of the measured edge of absorption.", "With spin–orbit coupling a gap in r²SCAN+rVV10 is usually too narrow, so it needn't be nearer the real one than the gap without."], "caution": "The crystal's structure or ground state is in some doubt; see the notes after the results.", "values": {"r²SCAN_gap_without_the_coupling_eV": 2.73, "r²SCAN_gap_with_the_coupling_eV": 2.31, "valence_top_at": "near k = (0.4, 0, 0.15)", "conduction_bottom_at": "near k = (0.31, 0.44, 0.02)", "valence_spin_splitting_meV": 0, "valence_spin_splitting_coefficient_α_eV_Å": 0, "conduction_spin_splitting_meV": 0, "conduction_spin_splitting_coefficient_α_eV_Å": 0}, "structure": {"cell": {"a": 9.074, "b": 7.078, "c": 8.014, "beta": 104.23}, "sites": [["Bi", "4e", 0.0951, 0.1265, 0.328], ["Te", "4e", 0.2371, 0.6784, 0.507], ["I", "4e", 0.3705, 0.1636, 0.6474], ["O", "4e", 0.0696, 0.6473, 0.9721], ["O", "4e", 0.1084, 0.0029, 0.8748], ["O", "4e", 0.2093, 0.6202, 0.7273]], "relaxed_in": "r²SCAN+rVV10", "starting_structure": "a calculated one from the Materials Project"}, "ground_state": {"method": "r²SCAN+rVV10", "program": "dft", "energy_above_hull_meV_per_atom": 0, "magnetic_order": "none"}, "notes_on_the_results": {"notes": ["Without the coupling, neither edge is a threefold level that lies clear of the other bands, so no split-off energy is given.", "The remaining notes are on the crystal's structure and ground state.", "Learned potentials relaxed some other structures of this formula and put them higher, and DFT didn't calculate them, so one may still be lower.", "The ground state's band edges weren't searched for again with spin–orbit coupling, so its gap with that may be too wide."]}, "run_times": {"this_property": ["r²SCAN single point (24 atoms, 24 k-points): 18 s on 4 vCPUs (AMD EPYC).", "r²SCAN single point (24 atoms, 90 k-points): 14 s on 16 vCPUs (AMD EPYC).", "r²SCAN single point with band energies, 3 runs (24 atoms, 24 k-points): from 14 s (bands at 31 k-points) to 25 s (bands at 45 k-points) on 16 vCPUs (AMD EPYC), summing to 60 s.", "r²SCAN+SOC single point with band energies (24 atoms, 24 k-points, with a search for the band edges over many further k-points): 26 s on 16 vCPUs (AMD EPYC).", "Together these used 28 vCPU-minutes."]}}